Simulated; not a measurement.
{"formula": "Ba2MoO5", "space_group": "Pna2_1", "property": "second-order optical susceptibility", "method": {"name": "r²SCAN perturbation theory to third order, for the electrons at low frequency with the ions held", "program": "The DFT code, with our own scripts for the figures over directions", "known_error": "In our tests on 17 crystals with gaps over 1.5 eV in r²SCAN, a main entry was typically 15% from the one measured with infrared light and at worst 3 times it, in NaNO₂, and small entries were far rougher."}, "notes": ["The response has local fields but no excitons, and keeps r²SCAN's own gap, which is about 3.2 eV on its k-mesh, though a mesh can miss the band edges.", "d is half of χ⁽²⁾, in Voigt's notation with x, y and z along a, b and c. Symmetry, and Kleinman's at low frequency, gives the entries that aren't listed, and all change sign in the inverted crystal.", "A powder's d is Kurtz and Perry's root mean square over orientations, which ignores phase matching. The largest d is a size, without its sign.", "The remaining notes are on the crystal's structure and ground state.", "In a wide-gap oxide of Ti, V, Nb, Ta, Mo or W, the gap in r²SCAN is typically 0 to 15% below the measured edge of absorption, by our tests."], "structure": {"cell": {"a": 7.474, "b": 11.373, "c": 5.825}, "sites": [["Ba", "4a", 0.0228, 0.2123, 0.0045], ["Ba", "4a", 0.1898, 0.4158, 0.5], ["Mo", "4a", 0.1894, 0.0692, 0.5054], ["O", "4a", 0.0138, 0.0029, 0.7158], ["O", "4a", 0.0354, 0.1958, 0.4754], ["O", "4a", 0.1638, 0.6192, 0.2282], ["O", "4a", 0.182, 0.6138, 0.7467], ["O", "4a", 0.2249, 0.4101, 0.9716]], "relaxed_in": "r²SCAN", "starting_structure": "a guess, made by putting other elements into another crystal's structure, and relaxing or resizing it with learned potentials"}, "values": {"powder_d_pm_per_V": 1.26, "largest_d_with_pump_and_harmonic_polarised_alike_pm_per_V": 2.11, "light_polarised_for_that_d": "at θ = 44° from z and φ = 0° from x", "d_pm_per_V": {"d33": 1.59, "d31": 1.46, "d32": -0.73}, "refractive_indices_for_light_polarised": {"along a": 2.029, "along b": 2.078, "along c": 2.103}, "miller_ratio_pm_per_V": 0.035}, "ground_state": {"method": "r²SCAN", "program": "dft", "energy_above_hull_meV_per_atom": 0, "magnetic_order": "none"}, "notes_on_the_results": {"notes": ["Miller's ratio is the powder's d over the cube of the mean linear susceptibility. The run bounds its own numerical error at 0.03 pm/V in an entry of d."]}, "run_times": {"this_property": ["r²SCAN DFPT Raman tensors and χ⁽²⁾ with their ground state (32 atoms, 18 k-points, further k-points of its own for the field's response): 3.0 min on 16 vCPUs (AMD EPYC)."]}}